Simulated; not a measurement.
{"formula": "Sr3Ag2In4", "space_group": "C2/m", "property": "relaxed structure and formation energy", "method": {"name": "r²SCAN", "program": "dft", "known_error": "On alloys and other crystals with few anions or none in our tests, it missed measured formation enthalpies by 0.05 eV per atom and volumes by 1.5% on average. Its competing phases and elements may have used any of our builds. Put on one zero, their energies agreed within 0.13 meV per atom in nine of ten, but about one magnetic run in fifty ended in another state."}, "notes": ["A learned potential took the relaxation's first steps, and DFT finished it. No distortion of lower symmetry was looked for, except any that an order of spins or orbitals brings, so the crystal may be unstable against one.", "The hull is built from a list of measured and predicted phases of these elements, in the same method. Most of those were relaxed by a learned potential and then loosely by DFT, which in a few left the potential's cell as it was.", "In our tests the cohesive energies of 22 transition metals missed by 0.4 eV per atom on average, and a compound carries its elements' errors in proportion.", "The states at the Fermi level are averaged over about 0.1 eV.", "A label such as Sr1 counts that element's sites, in the structure's order.", "The formation energy is relative to fcc Sr (ferromagnetic in r²SCAN, unlike the real metal; the moments lower that metal by about 8 meV per Sr atom), fcc Ag and tetragonal In.", "Our list of phases has no other structure of this formula, so none was compared."], "values": {"formation_energy_eV_per_atom": -0.505, "energy_above_hull_meV_per_atom": 8, "cohesive_energy_eV_per_atom": 2.81, "band_gap_eV": 0.0, "states_at_fermi_level_per_eV_per_atom": 0.45, "unenhanced_sommerfeld_coefficient_mJ_per_K2_per_mol_of_atoms": 1.06, "density_g_per_cm3": 6.06, "volume_Å3_per_atom": 28.55, "magnetic_order": "none", "dimensions_of_bonding": 3, "is_polar": false, "nearest_neighbours_Å": {"Ag–In": 2.87, "Sr–In": 3.34, "Sr–Ag": 3.37}, "neighbours": {"Sr1": "8 In (2 at 3.34, 2 at 3.44 and 4 at 3.62 Å), 4 Ag at 3.39 Å and 2 Sr at 3.99 Å", "Sr2": "4 Ag (1 at 3.37, 2 at 3.47 and 1 at 3.70 Å), 8 In at 3.42 to 4.00 Å and 1 Sr at 3.99 Å", "Ag": "3 In (2 at 2.87 and 1 at 2.91 Å) and 6 Sr at 3.37 to 3.70 Å", "In1": "2 Ag at 2.87 Å, 2 In at 2.95 and 3.30 Å and 6 Sr at 3.34 to 3.63 Å", "In2": "1 Ag at 2.91 Å, 3 In (2 at 2.97 and 1 at 3.30 Å) and 6 Sr at 3.44 to 4.00 Å"}, "lowest_mixture_of_other_formulas": [{"formula": "SrAgIn", "space_group": "Imm2", "share_of_atoms": 0.667, "formation_energy_eV_per_atom": -0.459, "structure_is_from": "OQMD"}, {"formula": "SrIn2", "space_group": "P6_3/mmc", "share_of_atoms": 0.333, "formation_energy_eV_per_atom": -0.621, "structure_is_from": "the Materials Project"}], "energy_above_that_mixture_meV_per_atom": 8}, "structure": {"cell": {"a": 11.835, "b": 4.913, "c": 9.584, "beta": 112.77}, "sites": [["Sr", "2a", 0, 0, 0], ["Sr", "4i", 0.3181, 0, 0.3567], ["Ag", "4i", 0.4066, 0, 0.7362], ["In", "4i", 0.0187, 0, 0.3564], ["In", "4i", 0.2574, 0, 0.9165]], "relaxed_in": "r²SCAN", "before_relaxation": {"source": "a calculated one from the Alexandria database", "space_group": "C2/m", "cell": {"a": 11.864, "b": 4.972, "c": 9.641, "beta": 113.41}, "sites": [["Sr", "2a", 0, 0, 0], ["Sr", "4i", 0.3181, 0, 0.3566], ["Ag", "4i", 0.4087, 0, 0.7373], ["In", "4i", 0.0192, 0, 0.3572], ["In", "4i", 0.2598, 0, 0.918]]}}, "notes_on_the_results": {"notes": ["The relaxed crystal is itself among the listed phases, one from Alexandria.", "No moments survive from a start with parallel spins."]}, "run_times": {"relaxation_and_ground_state": ["The learned potential PET-MAD, first guess at the structure, which DFT may not use (9 atoms): 13 s on 4 vCPUs (Intel Xeon).", "r²SCAN single point, 3 runs (9 atoms): from 9 s (50 k-points, spin-polarised) to 22 s (120 k-points, spin-polarised, light settings) on 4 vCPUs (AMD EPYC), summing to 42 s.", "r²SCAN single point (9 atoms, 384 k-points): 11 s on 16 vCPUs (AMD EPYC).", "r²SCAN relaxation (9 atoms, 192 k-points, 4 steps): 19 s on 16 vCPUs (AMD EPYC).", "r²SCAN single point with band energies (9 atoms, 192 k-points, bands at 252 k-points): 19 s on 16 vCPUs (AMD EPYC).", "Together these used 17 vCPU-minutes."]}}